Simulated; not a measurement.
{"formula": "In2SnO5", "space_group": "Cmcm", "property": "point defect", "of": {"defect": "Mg on In's site"}, "method": {"name": "HSE06 supercell at one k-point, with the atoms held where r²SCAN left them after a search in PBEsol, and corrected for its size", "program": "VASP 6.6.1, with our DFT code for the band gap and the permittivities, and pydefect 0.10.1 for the correction", "known_error": "Only two deep acceptors' levels were checked, which were 0.06 and 0.13 eV deeper than measured; it binds localised holes less deeply than our study in r²SCAN, by up to 2 eV in the widest gaps."}, "notes": ["Charges from +3 to −1 were calculated, in a supercell of 80 atoms whose images lie 10.5 Å apart. There, at one mean-value k-point, away from Γ, VASP relaxed 15 defect structures with PBEsol, and then, with r²SCAN, the best at each charge that the defect held. A relaxation stops, often at its first step in the second functional, once it is predicted to gain under 4 meV more in the first or 8 meV in the second, and that gain is counted. One that runs out of steps may have up to 50 meV left. The size correction (after Kumagai and Oba) uses a static permittivity of 8.4 to 12.8 by axis.", "This Mg has no valence electron left to give once the defect's charge is −1, so at +1 the further holes are on the host's atoms. Only the nearest neighbours are listed, so longer bonds may be left out.", "The remaining notes are on the crystal's structure and ground state.", "The gap of an oxide of Zn, Cd, In or tetravalent Sn in r²SCAN is often half the real one."], "caution": "Some of these results are doubtful; see the notes after them.", "values": {"host_band_gap_eV": 2.92, "stable_charges": null, "transition_levels": [{"charges": "+2/+1", "above_valence_band_eV": null, "below_conduction_band_eV": null}, {"charges": "+1/-1", "above_valence_band_eV": null, "below_conduction_band_eV": null}]}, "structure": {"cell": {"a": 4.019, "b": 10.726, "c": 10.5}, "sites": [["Sn", "4c", 0, 0.182, 0.25], ["In", "8f", 0, 0.1379, 0.5668], ["O", "4c", 0, 0.7451, 0.25], ["O", "8f", 0, 0.0503, 0.1158], ["O", "8f", 0, 0.2995, 0.0866]], "relaxed_in": "r²SCAN", "starting_structure": "a guess, made by putting other elements into a known structure and scaling its cell"}, "ground_state": {"method": "r²SCAN", "program": "our DFT code", "energy_above_hull_meV_per_atom": 58, "magnetic_order": "none"}, "notes_on_the_results": {"notes": ["VASP then ran HSE06 on five of the defect's structures and on the perfect cell, with the atoms held. Those are the states that were stable in r²SCAN or might become so, and the hybrid hasn't tested any other charge. The valence-band top is the perfect cell's highest level, moved by r²SCAN's step from its k-point to the true top, and the gap of 2.9 eV is HSE06's by our DFT code. These values leave out spin–orbit coupling, which hardly changes the ground state's gap.", "The study in r²SCAN has these doubts. The closed shell at a charge of +1 came out unstable beside a stable open one, from whose structure it wasn't started. So a lower form or spin of it may have been missed, and its energy and levels aren't settled. By this method a hole also traps itself in the perfect crystal, by 0.49 eV, so no more than the rest of its depth binds it to the defect. The hybrid ran only on its structures, so a level beside a charge of +1 isn't settled here either.", "As the Fermi level rises through the gap, the defect's charge seems to go from +2 to +1, then −1. (+2/+1) isn't settled, and came out 0.76 eV above the valence-band top and 2.17 eV below the conduction-band bottom. (+1/−1) isn't settled, and came out 0.87 eV above the valence-band top and 2.05 eV below the conduction-band bottom. It takes more than one electron at once, but there the charge 0 lies 0.01 eV higher, so near that a negative U isn't shown.", "Counting from the valence-band top, the study from r²SCAN's energies, in the same gap, has (+2/0) unsettled at 0.38 eV; (0/−1) at 1.30 eV. That study's energy at a charge of 0 isn't plain r²SCAN's, whose self-interaction tends to spread a carrier. The trapped hole's energy is taken from its orbital, as calculated in the same structure without that carrier. Not all of that study's levels are settled.", "At a charge of −1, it has 6 O at 2.01 to 2.43 Å, where In had 6 O at 2.08 to 2.37 Å. At a charge of +1, it has 6 O at 1.94 to 2.15 Å, where In had 6 O at 2.08 to 2.37 Å, and lies 0.4 Å off the site, and one O atom has moved 1.3 Å off its site, and two O have formed a bond of 1.51 Å. At a charge of +2, with one unpaired electron and 97% of the atoms' spin on two O, it has 6 O at 1.99 to 2.16 Å, where In had 6 O at 2.08 to 2.37 Å, and lies 0.5 Å off the site, and one O atom has moved 1.4 Å off its site, and two O have formed a bond of 1.37 Å.", "At a charge of +2, HSE06 leaves a force of 2.1 eV/Å, net of any in the perfect cell, on an atom, so that state might gain up to some tenths of an eV by relaxing. With self-interaction taken out, the study in r²SCAN traps a hole 1.30 eV from the valence-band top, at a charge of 0. Methods can differ by half an eV or more on such a carrier, even on one structure.", "HSE06 often makes so wide a gap too narrow, by a few tenths of an eV or, in the widest, by over 2 eV, so levels may lie further from one edge or both than is given, and one just inside the true gap may be missed."]}, "run_times": {"this_property": ["Our DFT code, r²SCAN single point (16 atoms, 48 k-points): 8 s on 4 vCPUs (AMD EPYC).", "Our DFT code, HSE06 single point with band energies (16 atoms, 81 k-points, bands at 3 k-points): 2.0 min on 16 vCPUs (AMD EPYC).", "Our DFT code, r²SCAN single point with band energies (16 atoms, 96 k-points, bands at 4 k-points): 9 s on 4 vCPUs (AMD EPYC).", "Our DFT code, r²SCAN DFPT Γ-point phonons, permittivity and Born charges with their ground state (16 atoms, 80 k-points, further k-points of its own for the field's response): 72 s on 16 vCPUs (AMD EPYC).", "pydefect, finite-size charge corrections, 27 runs: 2 to 3 s each on 4 vCPUs (AMD EPYC), summing to 65 s.", "Its runs, timed or not, include those on the perfect crystal, and the semilocal search for the defect's structures."]}}